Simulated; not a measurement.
{"formula": "La2CrN4", "space_group": "Pnma", "property": "band gap", "method": {"name": "HSE06, without phonons or spin–orbit coupling, but for the values that name the coupling", "program": "dft", "known_error": "In our tests on eight compounds of Cr, Fe, Co or Ni without moments, HSE06's gap was always wider than the measured one, by 0.5 to 2.3 eV, about as much as it lay above plain r²SCAN's."}, "notes": ["HSE06's band edges were sought on its k-mesh, at points where the ground state's bands lie at or near their edges, and where its own levels pointed to a narrower gap. So a place that symmetry doesn't fix is usually taken from those bands, and is only rough.", "Coordinates of k are in the reciprocal axes of the conventional cell."], "structure": {"cell": {"a": 7.3, "b": 5.552, "c": 10.063}, "sites": [["La", "4c", 0.0169, 0.25, 0.1901], ["La", "4c", 0.3452, 0.25, 0.9242], ["Cr", "4c", 0.2745, 0.25, 0.5742], ["N", "4c", 0.0087, 0.25, 0.912], ["N", "4c", 0.2093, 0.25, 0.4086], ["N", "8d", 0.1786, 0.5026, 0.6417]], "relaxed_in": "r²SCAN", "starting_structure": "a calculated one from the Alexandria database"}, "values": {"band_gap_eV": 2.45, "gap_type": "indirect", "valence_top_at": "near k = (0, 0.16, 0)", "conduction_bottom_at": "zone-boundary point k = (0, 0.5, 0.5)", "least_direct_gap_eV": 2.52, "least_direct_gap_at": "Γ", "band_gap_with_spin_orbit_eV": 2.44}, "ground_state": {"method": "r²SCAN", "program": "dft", "energy_above_hull_meV_per_atom": 0, "band_gap_eV": 1.74, "magnetic_order": "none"}, "notes_on_the_results": {"notes": ["The gap with spin–orbit coupling is HSE06's, less the 0.01 eV that the coupling takes from the gap in r²SCAN on this structure."]}, "run_times": {"this_property": ["HSE06 single point with band energies (28 atoms, 24 k-points, bands at 6 k-points): 62 s on 16 vCPUs (AMD EPYC).", "r²SCAN+SOC single point with band energies (28 atoms, 24 k-points, with a search for the band edges over many further k-points): 41 s on 16 vCPUs (AMD EPYC).", "Together these used 27 vCPU-minutes.", "Of these, the runs added for a study of the band edges with spin–orbit coupling (methods run: r²SCAN+SOC) used 11 vCPU-minutes.", "A calculation may also rest on runs that weren't added for it."]}}